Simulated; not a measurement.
{"formula": "AgAlO2", "space_group": "P6_3/mmc", "property": "core-level shift in X-ray photoemission", "of": {"line": "Al 2p", "reference": "aluminium, in space group 225"}, "method": {"name": "r²SCAN without spin–orbit coupling, with a core electron taken out of one atom in a supercell of 72 atoms, and the valence electrons relaxed (ΔSCF). Our own script subtracts the reference crystal's result", "program": "VASP 6.6.1, with our DFT code and pydefect 0.10.1 for a charged supercell's images", "known_error": "In our tests on 16 lines of oxides with a gap, 11 shifts were 0.4 to 1.5 eV above the measured ones, by 1.1 on average, and the others, which were Ti's and those of the narrow-gap Bi₂O₂Se, were up to 0.8 below them."}, "notes": ["The hole leaves the supercell charged. The screening part includes a correction of +0.39 eV for its periodic images, with the electrons' permittivity of 5.0 to 5.5 that our DFT code gives in r²SCAN.", "Where Al is bonded to oxygen or fluorine, as here, its line is less sure than usual. In our tests on oxides, a second code's shifts differed from VASP's by 0.3 to 0.5 eV.", "Counted from the valence band's top, as the known error's measurements of such crystals are too, a shift tells as much of that top as of the atom's charge. Counted from the Fermi level, as most spectra are, the line would lie higher by up to that top's real distance from the conduction band. The top is r²SCAN's, whose error differs between kinds of state, so a small shift between two crystals with unlike tops may be the functional's.", "A positive shift is a higher binding energy than the reference's. The initial-state part is from the level's depth in the ground state, and the screening part is positive where the hole is screened less well than in the reference. Satellites, vibrations and surfaces are left out.", "The level's depth is from the crystal's own cell, and the screening part from two runs of the supercell with the same settings, with the hole and without. There the hole's atom is a species of its own, and the others may have softer PAW files.", "The reference was calculated at its measured structure.", "The remaining notes are on the crystal's structure and ground state.", "r²SCAN puts Cu's and Ag's filled d levels too high, so such a compound's gap is typically 0.8 to 1.5 eV too narrow, and can close."], "structure": {"cell": {"a": 2.88, "c": 12.26}, "sites": [["Ag", "2c", "1/3", "2/3", 0.25], ["Al", "2a", 0, 0, 0], ["O", "4f", "1/3", "2/3", 0.0779]], "relaxed_in": "r²SCAN", "starting_structure": "a measured one from the Crystallography Open Database"}, "values": {"binding_energy_from_the_valence_band_top_eV": 72.56, "binding_energy_shift_eV": -0.14, "initial_state_part_eV": -2.12, "screening_part_eV": 1.97, "counted_from": "the valence band's top", "reference_counted_from": "the Fermi level"}, "ground_state": {"method": "r²SCAN", "program": "our DFT code", "energy_above_hull_meV_per_atom": 0, "magnetic_order": "none"}, "run_times": {"this_property": ["Our DFT code, r²SCAN DFPT permittivity and Born charges with their ground state (8 atoms, 300 k-points, 400-point k-mesh for the field's response in a reduced basis): 31 s on 16 vCPUs (AMD EPYC).", "pydefect, image-charge correction: 2 s on 4 vCPUs (AMD EPYC).", "Its runs, timed or not, include those on its reference."]}}